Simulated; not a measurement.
{"formula": "VCrRuGa", "space_group": "F-43m", "property": "magnetocrystalline anisotropy and orbital moments", "method": {"name": "r²SCAN with spin–orbit coupling, by second variation with a local stand-in for r²SCAN's exchange–correlation kernel in the spins' response", "program": "dft", "known_error": "We haven't tested its orbital moments against measurements."}, "notes": ["Orbital moments are means over a site's atoms, within atomic spheres, in second variation, and positive where parallel to the atom's spin.", "The finest k-mesh has 729 points, with 43 empty bands and a smearing of 0.1 eV.", "The remaining notes are on the crystal's structure and ground state.", "r²SCAN puts the magnetic metals Cr, Fe and Co too low in energy beside many of their compounds, so one that has been made can seem unstable, most of all where that element is among its competing phases.", "r²SCAN can give a metal moments that are too large, or that the real one lacks, and can choose the wrong order."], "structure": {"cell": {"a": 5.991}, "sites": [["V", "4a", 0, 0, 0], ["Cr", "4c", 0.25, 0.25, 0.25], ["Ru", "4d", 0.75, 0.75, 0.75], ["Ga", "4b", 0.5, 0.5, 0.5]], "relaxed_in": "r²SCAN", "starting_structure": "a calculated one from the Open Quantum Materials Database"}, "values": {"anisotropy_constant_MJ_per_m3": null, "spin_magnetisation_T": 0.43, "orbital_moments_μB": {"spins along a": {"V": -0.01, "Cr": 0.005, "Ru": 0.016}}}, "ground_state": {"method": "r²SCAN", "program": "dft", "energy_above_hull_meV_per_atom": 13, "magnetic_order": "ferrimagnetic"}, "notes_on_the_results": {"notes": ["In the calculated order, spins are opposed in all of the Cr–V pairs at 2.59 Å. The real crystal's pattern can be another.", "Spin–orbit coupling is added to the collinear state by second variation. In r²SCAN the spin moments within atomic spheres are V −1.09, Cr 2.65, Ru 0.32 μB.", "The crystal and its order are cubic, so to second order in the coupling no direction is favoured. The fourth-order constant that is left isn't calculated. In a metal it is usually some hundredths of a MJ/m³, but can be much more where an atom has a large orbital moment."]}, "run_times": {"this_property": ["r²SCAN single point with force-theorem magnetic anisotropy (4 atoms, 9×9×9 k-mesh, spin-polarised): 22 s on 4 vCPUs (AMD EPYC)."]}}